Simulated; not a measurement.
{"material": "amorphous Ta₇₂Ba₂₈ oxide", "nominal_atomic_percent": {"Ba": 9.09, "O": 67.53, "Ta": 23.38}, "how_its_cells_were_made": "The learned potential PET-MAD-S 1.6 cooled 6 melts of about 103 atoms (starting temperature 4200 to 4500 K) at 93 to 99 K/ps, with its pressure corrected to DFT's, to 45% of their starting temperature, and then to 300 K in a few ps. VASP, in r²SCAN+rVV10 without spin, then relaxed each glass's atoms and volume at 0 K. Springs kept the hot anions from pairing. So fast a quench leaves more disorder than a real glass has, and the composition may really crystallise or unmix.", "cell": "Number 4 of 6. One cell's values scatter about the glass's.", "atoms_in_the_cell": {"Ba": 9, "O": 69, "Ta": 24}, "structure": {"method": "A learned potential's quench, last relaxed in r²SCAN+rVV10 by our DFT code.", "cubic_cell_side_angstrom": 11.543, "positions_angstrom": {"Ba": [[8.44, 4.55, 4.74], [6.03, 9.41, 10.69], [10.18, 4.67, 0.82], [5.48, 2.72, 8.83], [6.14, 7.87, 6.33], [3.45, 9.99, 2.93], [1.38, 0.87, 10.05], [2.92, 4.83, 0.71], [9.15, 0.73, 1.56]], "O": [[10.51, 9.47, 8.32], [2.49, 7.85, 7.99], [7.39, 6.03, 9.75], [5.41, 7.2, 0.42], [1.97, 4.89, 5.27], [4.66, 5.27, 10.24], [0.47, 6.51, 0.74], [8.56, 9.88, 0.15], [10.92, 2.28, 8.57], [0.43, 9.71, 10.44], [10.28, 11.29, 4.86], [7.61, 10.36, 6.14], [7.0, 8.65, 2.04], [2.89, 2.39, 8.29], [5.29, 10.0, 4.94], [1.39, 7.47, 4.47], [2.9, 0.69, 1.58], [3.73, 5.17, 7.68], [9.18, 9.7, 2.79], [10.25, 8.23, 11.37], [4.35, 7.45, 3.15], [10.35, 2.6, 5.17], [6.25, 0.97, 6.7], [8.13, 3.33, 8.68], [7.14, 5.34, 6.96], [10.08, 0.15, 10.17], [9.23, 7.02, 7.99], [6.63, 3.8, 11.42], [5.74, 10.39, 8.28], [6.98, 6.64, 3.99], [6.16, 3.13, 3.77], [7.46, 0.91, 9.42], [5.98, 5.21, 1.74], [1.43, 2.79, 0.44], [9.17, 8.51, 5.45], [2.63, 7.16, 10.57], [3.87, 3.0, 5.8], [9.38, 2.5, 11.14], [0.15, 9.23, 6.12], [0.2, 7.06, 9.46], [1.36, 0.54, 3.78], [7.58, 0.07, 3.92], [1.96, 6.14, 2.64], [1.54, 8.67, 1.3], [0.9, 2.93, 6.32], [2.39, 9.9, 5.54], [4.3, 1.24, 10.64], [5.13, 7.58, 8.79], [10.08, 5.01, 9.7], [9.96, 4.77, 7.13], [8.38, 3.42, 2.26], [10.27, 7.44, 2.41], [0.13, 0.42, 1.08], [1.33, 4.64, 8.45], [11.07, 5.06, 4.03], [0.45, 9.48, 3.47], [6.57, 1.46, 1.23], [4.48, 2.81, 1.83], [11.35, 2.69, 2.77], [8.24, 9.86, 9.07], [4.26, 4.84, 3.79], [2.25, 3.02, 3.42], [0.18, 6.92, 6.86], [8.02, 6.66, 0.82], [9.16, 0.84, 7.39], [3.54, 7.3, 5.7], [4.65, 0.96, 4.02], [0.52, 0.29, 6.61], [5.02, 10.73, 1.05]], "Ta": [[0.44, 3.58, 4.4], [0.73, 10.76, 4.87], [8.84, 10.23, 4.54], [6.6, 3.27, 1.85], [10.26, 8.22, 6.99], [1.85, 8.19, 6.26], [4.18, 2.9, 3.92], [9.94, 9.84, 10.16], [9.18, 1.87, 9.47], [6.05, 7.06, 2.47], [7.31, 11.16, 7.94], [6.02, 0.1, 5.03], [2.54, 3.69, 7.09], [10.78, 1.61, 6.75], [0.62, 7.64, 2.58], [8.87, 8.32, 1.33], [4.66, 0.98, 0.85], [8.36, 5.19, 8.29], [6.3, 5.68, 11.23], [3.01, 6.16, 4.24], [3.67, 6.58, 8.99], [11.27, 5.54, 8.38], [1.2, 1.63, 1.9], [0.86, 7.89, 11.02]]}}, "density": {"method": "The volume that VASP's r²SCAN+rVV10 gave after the learned potential's quench.", "known_error": "It was 4% from the measured density (root mean square) in 45 oxide glasses and dense films.", "g_per_cm3": 7.21}, "thermal_conductivity": {"method": "Calculated by the harmonic theory of Allen and Feldman, in r²SCAN+rVV10 without spin, by our plane-wave PAW DFT code. That relaxed the cell's atoms again at its volume, to 0.003 eV/Å, and found its force constants by perturbation theory, at 500 eV and Γ. They were interpolated to 4×4×4 wavevectors, with the long-ranged forces of the Born charges. A mode's diffusivity sums its couplings to the others by the heat flux, and we gave that sum's delta function a Gaussian's standard deviation of 0.98 meV, which is four spacings of the lower half of the modes. The modes have Bose–Einstein statistics, and the structure is frozen at every temperature. Anharmonicity, the long free paths of sound waves, any electrons' heat and a film's interfaces are left out.", "known_error": "It usually reads low, and it failed its check on films. For about 55 bulk oxide glasses at room temperature, it gave a median 0.8 of the measured value, and 0.65 to 1.1 for eight in ten. About a quarter of those were measured as diffusivities, which we multiplied by our own heat capacities. For 19 oxide and nitride films the median was 0.8 too, but that range was 0.5 to 1.6, and it predicted the changes between one laboratory's films no better than assuming none. In–Zn and In–Ga–Zn oxides read 0.45 to 0.75, and no oxide of Hf or Zr could be checked. Other temperatures are nearly unchecked, and the cold values can be much lower still, as Si₃N₄'s was at 100 K.", "at_300_k_w_per_m_k": 0.55, "along_x_y_and_z_at_300_k_w_per_m_k": [0.537, 0.521, 0.591], "by_temperature_w_per_m_k": {"100 K": 0.312, "150 K": 0.401, "200 K": 0.466, "250 K": 0.514, "300 K": 0.55, "400 K": 0.597, "500 K": 0.625, "600 K": 0.641}}, "dielectric_response": {"method": "Perturbation theory in r²SCAN+rVV10 by our DFT code, on a shifted 2×2×2 mesh, with the ions' part from the harmonic modes at Γ. One soft mode can dominate that part in a cell.", "known_error": "These weren't themselves checked against measurements. In 356 oxide cells both constants were a median 2% above those of a method in VASP, whose static constant erred by about 25% against measured oxides. That one was 1.6 to 1.8 times too high for five of nine films with much La or Zr, and only 0.4 to 0.6 of the four highest measured constants, those of Nb₂O₅, SrTa₂O₆, LaLuO₃ and a bismuth borate.", "electronic_dielectric_constant": 3.88, "static_dielectric_constant": 17.3, "mean_born_charges_e": {"Ba": 2.88, "O": -2.32, "Ta": 5.59}}, "run_times": ["r²SCAN+rVV10 relaxation, perturbation theory with a field and Allen–Feldman sums in our DFT code (102 atoms): 672 s on 16 vCPUs (AMD EPYC)."]}